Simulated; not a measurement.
{"molecule": "HfOI2", "what": "How diiodooxohafnium ionises, takes up an electron and breaks into ions, in the gas", "formula": "HfI2O", "about": "Each species is calculated as one molecule in vacuum, in its lowest form found. Molecules are chosen to fill series, and some have never been made.", "series": ["The ions of MOI2, in the gas", "The ions of Hf(O)X2, in the gas", "The ions of HfOIₙ, in the gas", "Ions by the loss of O from MOI2, in the gas", "Ions by the loss of O from Hf(O)X2, in the gas", "Ions by the loss of O from HfOIₙ, in the gas", "Ions by the loss of I from MOI2, in the gas", "Ions by the loss of X from Hf(O)X2, in the gas"], "method": {"program": "PySCF 2.15.1, with density fitting. Our own code converges most of its orbitals, by direct minimisation, moves the atoms, and does some of its sums in a faster order.", "structures": "Relaxed in ωB97X-D3(BJ) and def2-TZVP (def2-SVP on C and H past 12 atoms), with core potentials beyond Kr, and with diffuse s and p functions for an anion. Differences of its forces gave the harmonic vibrations. Hirshfeld's charges and spins rest on spherical, spin-restricted Hartree–Fock atoms in their ground configurations, with fractional fillings.", "search": "A neutral's shapes, conformers and spins were searched with the learned potential OrbMol-v2, and then with DFT. Each ion was relaxed in its likely spins, first in def2-SVP, from the neutral's structure, from forms that the potential proposed and, with up to 8 atoms, from stretched and bent ones. It's the lowest form that any start reached, even if its bonds changed. Other isomers weren't searched for, and may lie lower. For HfOI2⁺, a low form with other bonds that the search had passed over was then tried in ωB97M-V. Whatever its spin, such a further form is given only if, with the shared terms, it's over 0.05 eV below the first in ωB97M-V, and below it in another functional too.", "energies": "Differences of single points on those structures, with all electrons and scalar relativity (X2C), in x2c-TZVPPall with diffuse s, p and d functions (on H, x2c-TZVPall with a diffuse s). Each electronic state is the lowest found in ωB97X-D3(BJ), and the other methods start from it. Open shells are unrestricted, and so is a singlet where that was found to lower it. The main method is ωB97M-V, whose VV10 term is added after convergence, and B2GP-PLYP is a double hybrid. Each species has the spin that is lowest in ωB97M-V, unless all three other functionals put another lower. PBE0, and r²SCAN more so, tend to spread a hole or an extra electron too widely, which makes such ions too stable. An anion counts only if it holds its electron, in ωB97M-V and at its own structure, since the energy of one that doesn't depends on the basis.", "CCSD(T)": "On BHandHLYP's determinant of the same state, in x2c-QZVPPall with diffuse s to f functions (on H, x2c-TZVPPall with diffuse s and p). The empty orbitals are cut to the natural ones with fillings over about 10⁻⁴, and MP2 adds the rest. The valence is correlated, with the outer core of groups 1 to 12 and the filled d shell of groups 13 and 14. It isn't extrapolated to a complete basis.", "shared_terms": "Every method's value includes the same spin–orbit shift, from two-component X2C with Boettger's screening, in a split-valence basis, with 30% exact and 70% non-collinear Slater exchange, whose spin part is scaled where a transition metal's spin would otherwise change. In tests that scaling itself lowered a state by up to 0.14 eV (2% of an ionisation energy), and which states had it isn't recorded. The shift can also miss much of a degenerate level's lowering, which matters most in small radicals of heavy metals. Adiabatic values and thresholds are for 0 K, with the same unscaled zero-point energies. Vertical ones have none. An affinity is positive where the anion lies below the neutral.", "neutrals_whose_search_was_refined_in_PBE0-D3(BJ)_in_dft": ["HfI2"]}, "checks_against_measurements": ["On 24 measured vertical ionisation energies of transition metals' compounds (d⁰ and d¹⁰ halides and oxides, metallocenes and two carbonyls), ωB97M-V is off by a mean of 0.22 eV (2.3%), which passes the limit of 5% that was set beforehand, as do its trends. It had no case like this one, so this counts as unchecked.", "On 23 measured adiabatic ionisation energies of transition metals' compounds (small oxides, carbonyls, Cp compounds and three monofluorides), ωB97M-V is off by a mean of 0.22 eV (2.9%), which passes the limit of 5% that was set beforehand, as do its trends. It had no case like this one, so this counts as unchecked.", "On 36 measured adiabatic electron affinities of transition metals' compounds (mostly oxides and carbonyls, with only two halides), ωB97M-V is off by a mean of 0.20 eV (9.8%), which passes the limit of 12% that was set beforehand, as do its trends. It had no case like this one, so this counts as unchecked.", "On 14 measured vertical detachment energies (two thirds of them of metal halides' closed-shell anions), ωB97M-V is off by a mean of 0.13 eV (2.7%), but that is too few to judge. It gave no value for 1 more. Its mean signed error is -2.0%, and its largest is 0.22 eV. Its differences between related molecules are 17% off, and 5 of the 5 that are clearly not zero have the right sign. The other methods' mean errors are PBE0-D3(BJ) 11.1% on 14, r²SCAN-D4 15.0% on 14, B2GP-PLYP-D3(BJ) 5.4% on 14, CCSD(T) 1.2% on 14.", "On 16 measured thresholds of dissociative ionisation (of halomethanes, three hydrides and three carbonyls), ωB97M-V is off by a mean of 0.25 eV (2.1%), which passes the limit of 3% that was set beforehand, as do its trends. It had no case like this one, so this counts as unchecked.", "Vertical affinities and the other thresholds have no check of their own."], "check_of_the_search": "120 of these molecules, of up to 25 atoms, were drawn at random and calculated again from other starts, with twice the search. Of 63 main-group ones, 59 kept their ionisation energies and adiabatic affinity within 0.05 eV (about 0.5% of an ionisation energy), and in 1 a value changed by over 0.2 eV or only one search found the ion. Of 57 with a transition metal, 54 kept their ionisation energies and adiabatic affinity within 0.05 eV (about 0.5% of an ionisation energy), and in none a value changed by over 0.2 eV or only one search found the ion.", "check_in_a_second_code": "Psi4 1.11 repeated ωB97M-V's single points for 56 small molecules drawn at random, from its own first guess and with no search for the electronic state. Of 99 adiabatic ionisation energies and affinities, 88 agree within 0.02 eV (about 0.2% of an ionisation energy, or 1% of an affinity), and 9 differ by over 0.1 eV. In 8 of those Psi4's total energies are the higher, as they would be if it stopped in a higher state. The median difference is 0.3 meV. ", "doubts": ["ωB97X-D3(BJ)'s bonds from iodine to heavy atoms are often 1 to 2% shorter than PBE0-D3(BJ)'s, and probably too short and stiff. We estimate that this lowers every method's vertical affinity and detachment energy by about 0.05 eV for each iodine, and by up to 0.3 eV (10 to 17%) in SnI4.", "Some of these results are doubtful; see the notes after them."], "ionisation": {"vertical_ionisation_energy": {"eV": {"ωB97M-V": 10.02, "PBE0-D3(BJ)": 9.6, "r²SCAN-D4": 9.4, "B2GP-PLYP-D3(BJ)": 9.86, "CCSD(T)": 9.94}, "agreement": "They agree on its sign, and span 0.62 eV (6% of ωB97M-V's).", "of_which_eV": {"spin–orbit": -0.16}}, "adiabatic_ionisation_energy": {"eV": {"ωB97M-V": 9.42, "PBE0-D3(BJ)": 9.22, "r²SCAN-D4": 9.21, "B2GP-PLYP-D3(BJ)": 9.28, "CCSD(T)": 9.43}, "agreement": "They agree on its sign, and span 0.22 eV (2% of ωB97M-V's).", "of_which_eV": {"zero-point": 0.01, "spin–orbit": -0.08}}, "the_ion's_relaxation_from_the_neutral's_structure_in_ωB97M-V_eV": -0.69, "the_orbital_that_is_emptied_in_ωB97M-V": {"percent_on": {"I 5p": 90, "O 2p": 9}, "rms_radius_Å": 2.3, "without_that_electron_it_is_a": "doublet"}}, "attachment": {"vertical_electron_affinity": {"eV": {"ωB97M-V": 2.14, "PBE0-D3(BJ)": 2.19, "r²SCAN-D4": 2.26, "B2GP-PLYP-D3(BJ)": 2.08, "CCSD(T)": 2.11}, "agreement": "They agree on its sign, and span 0.18 eV (8% of ωB97M-V's).", "of_which_eV": {"spin–orbit": 0.0}}, "adiabatic_electron_affinity": {"eV": {"ωB97M-V": 2.26, "PBE0-D3(BJ)": 2.31, "r²SCAN-D4": 2.39, "B2GP-PLYP-D3(BJ)": 2.23, "CCSD(T)": 2.29}, "agreement": "They agree on its sign, and span 0.16 eV (7% of ωB97M-V's).", "of_which_eV": {"zero-point": 0.01, "spin–orbit": -0.02}}, "anion's_vertical_detachment_energy": {"eV": {"ωB97M-V": 2.35, "PBE0-D3(BJ)": 2.39, "r²SCAN-D4": 2.46, "B2GP-PLYP-D3(BJ)": 2.26, "CCSD(T)": 2.29}, "agreement": "They agree on its sign, and span 0.20 eV (9% of ωB97M-V's).", "of_which_eV": {"spin–orbit": -0.01}}, "the_ion's_relaxation_from_the_neutral's_structure_in_ωB97M-V_eV": -0.13, "the_extra_electron's_orbital_in_the_relaxed_anion_in_ωB97M-V": {"percent_on": {"Hf 5d": 59, "Hf 6s": 34, "beyond the free atoms' filled and partly filled shells": 5}, "rms_radius_Å": 1.8, "without_that_electron_it_is_a": "singlet"}}, "breaking": {"a_threshold_is": "The least energy that an electron has to bring, for two parts at rest in their lowest forms. An ion can appear later than that, since no barrier or rate of breaking is calculated, and attachment happens only at the molecule's resonances, which aren't calculated either. A negative threshold means that the step gives out energy. To break a bond into neutrals or an ion pair, an electron usually has to excite the molecule first, which can take several eV more than the energy given. Only the breaks that are listed were calculated, and another, such as one within a ligand or the loss of H2 or HX, may need less.", "breaks": [{"parts": [{"species": "HfI2", "name": "hafnium diiodide", "spins": {"HfI2": "singlet", "HfI2⁺": "doublet", "HfI2⁻": "doublet"}, "in_ωB97M-V_eV": {"adiabatic ionisation energy": 7.43, "adiabatic electron affinity": 1.47}}, {"species": "O", "name": "oxygen atom", "spins": {"O": "triplet", "O⁺": "quartet", "O⁻": "doublet"}, "in_ωB97M-V_eV": {"adiabatic ionisation energy": 13.79, "adiabatic electron affinity": 1.47}}], "thresholds": [{"bond dissociation energy at 0 K": "HfOI2 → HfI2 + O", "eV": {"ωB97M-V": 7.32, "PBE0-D3(BJ)": 7.37, "r²SCAN-D4": 7.65, "B2GP-PLYP-D3(BJ)": 7.57, "CCSD(T)": 7.49}, "agreement": "They agree on its sign, and span 0.33 eV (5% of ωB97M-V's).", "of_which_eV": {"zero-point": -0.07, "spin–orbit": -0.02}}, {"dissociative ionisation": "e⁻ + HfOI2 → HfI2⁺ + O + 2 e⁻", "eV": {"ωB97M-V": 14.75, "PBE0-D3(BJ)": 14.49, "r²SCAN-D4": 14.73, "B2GP-PLYP-D3(BJ)": 14.67, "CCSD(T)": 14.77}, "agreement": "They agree on its sign, and span 0.28 eV (2% of ωB97M-V's).", "of_which_eV": {"zero-point": -0.07, "spin–orbit": 0.0}, "dissociation_energy_of_HfOI2⁺_into_these_in_ωB97M-V_eV": 5.34}, {"dissociative ionisation": "e⁻ + HfOI2 → HfI2 + O⁺ + 2 e⁻", "eV": {"ωB97M-V": 21.11, "PBE0-D3(BJ)": 21.2, "r²SCAN-D4": 21.34, "B2GP-PLYP-D3(BJ)": 21.21, "CCSD(T)": 20.99}, "agreement": "They agree on its sign, and span 0.35 eV (2% of ωB97M-V's).", "of_which_eV": {"zero-point": -0.07, "spin–orbit": -0.02}, "dissociation_energy_of_HfOI2⁺_into_these_in_ωB97M-V_eV": 11.69}, {"dissociative attachment": "e⁻ + HfOI2 → HfI2⁻ + O", "eV": {"ωB97M-V": 5.85, "PBE0-D3(BJ)": 5.94, "r²SCAN-D4": 6.28, "B2GP-PLYP-D3(BJ)": 6.06, "CCSD(T)": 5.96}, "agreement": "They agree on its sign, and span 0.43 eV (7% of ωB97M-V's).", "of_which_eV": {"zero-point": -0.08, "spin–orbit": -0.06}, "dissociation_energy_of_HfOI2⁻_into_these_in_ωB97M-V_eV": 8.11}, {"dissociative attachment": "e⁻ + HfOI2 → HfI2 + O⁻", "eV": {"ωB97M-V": 5.85, "PBE0-D3(BJ)": 6.0, "r²SCAN-D4": 6.16, "B2GP-PLYP-D3(BJ)": 6.19, "CCSD(T)": 6.09}, "agreement": "They agree on its sign, and span 0.34 eV (6% of ωB97M-V's).", "of_which_eV": {"zero-point": -0.07, "spin–orbit": -0.02}, "dissociation_energy_of_HfOI2⁻_into_these_in_ωB97M-V_eV": 8.12}, {"ion pair": "e⁻ + HfOI2 → HfI2⁺ + O⁻ + e⁻", "eV": {"ωB97M-V": 13.28, "PBE0-D3(BJ)": 13.12, "r²SCAN-D4": 13.24, "B2GP-PLYP-D3(BJ)": 13.3, "CCSD(T)": 13.38}, "agreement": "They agree on its sign, and span 0.26 eV (2% of ωB97M-V's).", "of_which_eV": {"zero-point": -0.07, "spin–orbit": 0.0}}]}, {"parts": [{"species": "HfOI", "name": "iodooxohafnium", "spins": {"HfOI": "doublet", "HfOI⁺": "singlet", "HfOI⁻": "singlet"}, "in_ωB97M-V_eV": {"adiabatic ionisation energy": 7.46, "adiabatic electron affinity": 2.07}}, {"species": "I", "name": "iodine atom", "spins": {"I": "doublet", "I⁺": "triplet", "I⁻": "singlet"}, "in_ωB97M-V_eV": {"adiabatic ionisation energy": 10.32, "adiabatic electron affinity": 2.92}}], "thresholds": [{"bond dissociation energy at 0 K": "HfOI2 → HfOI + I", "eV": {"ωB97M-V": 3.58, "PBE0-D3(BJ)": 3.56, "r²SCAN-D4": 3.59, "B2GP-PLYP-D3(BJ)": 3.66, "CCSD(T)": 3.57}, "agreement": "They agree on its sign, and span 0.10 eV (3% of ωB97M-V's).", "of_which_eV": {"zero-point": -0.02, "spin–orbit": -0.27}}, {"dissociative ionisation": "e⁻ + HfOI2 → HfOI⁺ + I + 2 e⁻", "eV": {"ωB97M-V": 11.04, "PBE0-D3(BJ)": 11.04, "r²SCAN-D4": 11.08, "B2GP-PLYP-D3(BJ)": 11.09, "CCSD(T)": 11.0}, "agreement": "They agree on its sign, and span 0.09 eV (1% of ωB97M-V's).", "of_which_eV": {"zero-point": -0.01, "spin–orbit": -0.29}, "dissociation_energy_of_HfOI2⁺_into_these_in_ωB97M-V_eV": 1.62}, {"dissociative ionisation": "e⁻ + HfOI2 → HfOI + I⁺ + 2 e⁻", "eV": {"ωB97M-V": 13.9, "PBE0-D3(BJ)": 13.92, "r²SCAN-D4": 13.97, "B2GP-PLYP-D3(BJ)": 13.93, "CCSD(T)": 13.83}, "agreement": "They agree on its sign, and span 0.14 eV (1% of ωB97M-V's).", "of_which_eV": {"zero-point": -0.02, "spin–orbit": -0.48}, "dissociation_energy_of_HfOI2⁺_into_these_in_ωB97M-V_eV": 4.48}, {"dissociative attachment": "e⁻ + HfOI2 → HfOI⁻ + I", "eV": {"ωB97M-V": 1.5, "PBE0-D3(BJ)": 1.71, "r²SCAN-D4": 1.89, "B2GP-PLYP-D3(BJ)": 1.71, "CCSD(T)": 1.37}, "agreement": "They agree on its sign, and span 0.52 eV (35% of ωB97M-V's).", "of_which_eV": {"zero-point": -0.03, "spin–orbit": -0.25}, "dissociation_energy_of_HfOI2⁻_into_these_in_ωB97M-V_eV": 3.77}, {"dissociative attachment": "e⁻ + HfOI2 → HfOI + I⁻", "eV": {"ωB97M-V": 0.65, "PBE0-D3(BJ)": 0.59, "r²SCAN-D4": 0.59, "B2GP-PLYP-D3(BJ)": 0.75, "CCSD(T)": 0.63}, "agreement": "They agree on its sign, and span 0.16 eV (25% of ωB97M-V's).", "of_which_eV": {"zero-point": -0.02, "spin–orbit": 0.04}, "dissociation_energy_of_HfOI2⁻_into_these_in_ωB97M-V_eV": 2.92}, {"ion pair": "e⁻ + HfOI2 → HfOI⁺ + I⁻ + e⁻", "eV": {"ωB97M-V": 8.11, "PBE0-D3(BJ)": 8.07, "r²SCAN-D4": 8.08, "B2GP-PLYP-D3(BJ)": 8.17, "CCSD(T)": 8.06}, "agreement": "They agree on its sign, and span 0.11 eV (1% of ωB97M-V's).", "of_which_eV": {"zero-point": -0.01, "spin–orbit": 0.02}}]}], "notes": ["In ωB97M-V the lowest dissociative ionisation here is e⁻ + HfOI2 → HfOI⁺ + I + 2 e⁻, at 11.04 eV. It's the lowest in the other methods too.", "In ωB97M-V the lowest dissociative attachment here is e⁻ + HfOI2 → HfOI + I⁻, at 0.65 eV. It's the lowest in the other methods too."]}, "structures": [{"species": "HfOI2", "spin": "singlet", "starts_relaxed": {"by the learned potential": 16, "by DFT": 5}, "in_ωB97X-D3(BJ)": {"parts": [{"part": "Hf", "count": 1, "Hirshfeld_charge_e": 0.78}, {"part": "O", "count": 1, "distances_Å": {"Hf–O": 1.737}, "Hirshfeld_charge_e": -0.47}, {"part": "I", "count": 2, "distances_Å": {"Hf–I": 2.699}, "Hirshfeld_charge_e": -0.16}], "angles_degrees": {"I–Hf–I": [128], "I–Hf–O": [116]}, "zero_point_energy_eV": 0.101, "harmonic_wavenumbers_cm⁻¹": "8 50 158 183 253 971", "atoms_Å": "Hf 0.000 0.000 0.000; O 0.439 -1.680 -0.042; I -2.467 0.582 -0.925; I 1.990 1.711 0.629"}}, {"species": "HfOI2⁺", "spin": "doublet", "⟨S²⟩_in_ωB97M-V": 0.76, "starts_relaxed": {"by the learned potential": 20, "by DFT": 9}, "in_ωB97X-D3(BJ)": {"parts": [{"part": "Hf", "count": 1, "Hirshfeld_charge_e": 0.99, "Hirshfeld_spin": 0.0}, {"part": "O", "count": 1, "distances_Å": {"Hf–O": 1.71}, "Hirshfeld_charge_e": -0.39, "Hirshfeld_spin": 0.0}, {"part": "I", "count": 2, "distances_Å": {"Hf–I": 2.719}, "Hirshfeld_charge_e": 0.2, "Hirshfeld_spin": 0.5}], "angles_degrees": {"I–Hf–I": [73], "I–Hf–O": [109]}, "zero_point_energy_eV": 0.11, "harmonic_wavenumbers_cm⁻¹": "93 122 138 177 218 1019", "atoms_Å": "Hf 0.000 0.000 0.000; O 0.611 -1.299 -0.930; I -1.588 1.531 -1.590; I 1.417 2.242 -0.597"}}, {"species": "HfOI2⁻", "spin": "doublet", "⟨S²⟩_in_ωB97M-V": 0.75, "starts_relaxed": {"by the learned potential": 20, "by DFT": 8}, "in_ωB97X-D3(BJ)": {"parts": [{"part": "Hf", "count": 1, "Hirshfeld_charge_e": 0.26, "Hirshfeld_spin": 0.92}, {"part": "O", "count": 1, "distances_Å": {"Hf–O": 1.77}, "Hirshfeld_charge_e": -0.57, "Hirshfeld_spin": 0.0}, {"part": "I", "count": 2, "distances_Å": {"Hf–I": 2.784}, "Hirshfeld_charge_e": -0.35, "Hirshfeld_spin": 0.04}], "angles_degrees": {"I–Hf–I": [131], "I–Hf–O": [115]}, "zero_point_energy_eV": 0.091, "harmonic_wavenumbers_cm⁻¹": "19 42 142 147 215 902", "atoms_Å": "Hf 0.000 0.000 0.000; O 0.310 -1.708 0.344; I -2.534 0.546 -1.016; I 2.129 1.703 0.561"}}], "notes_on_the_results": {"doubts": ["The spin–orbit shift, which is only rough for a transition metal's ions, is 0.48 eV for e⁻ + HfOI2 → HfOI + I⁺ + 2 e⁻.", "In ωB97M-V, HfI2 is a mixture of spins (⟨S²⟩ is 0.25, against 0.00 for a pure singlet), and no energy is corrected for that."]}, "run_times": ["search over shapes, conformers and spins, with the learned potential OrbMol-v2, 2 runs (3 to 4 atoms): 11 to 12 s each on 4 vCPUs (AMD EPYC, Intel Xeon).", "ωB97X-D3(BJ) relaxations of a neutral species, with its vibrations, and its single points in four functionals and with spin–orbit coupling, and its ions at that structure, its Hartree–Fock orbitals and its dipole in small fields, in PySCF, 2 runs (3 to 4 atoms): 637 to 830 s each on 8 vCPUs (AMD EPYC).", "CCSD(T) in a quadruple-zeta basis, in PySCF, 12 runs (3 to 4 atoms): 69 to 1,004 s each on 8 vCPUs (AMD EPYC, Intel Xeon).", "search over the ions' shapes, conformers and spins, with the learned potential OrbMol-v2, 3 runs (3 to 4 atoms): 15 to 28 s each on 4 vCPUs (AMD EPYC, Intel Xeon).", "ωB97X-D3(BJ) relaxations of a cation, with its vibrations, and its single points in four functionals and with spin–orbit coupling, in PySCF, 2 runs (3 to 4 atoms): 237 to 711 s each on 8 vCPUs (AMD EPYC).", "ωB97X-D3(BJ) relaxations of an anion, with its vibrations, and its single points in four functionals and with spin–orbit coupling, in PySCF, 2 runs (3 to 4 atoms): 744 to 801 s each on 8 vCPUs (AMD EPYC).", "ωB97X-D3(BJ) relaxations of a cation, with a single point in ωB97M-V, in PySCF (4 atoms): 91 s on 4 vCPUs (AMD EPYC).", "ωB97X-D3(BJ) relaxations of a neutral species, with its vibrations, and its single points in four functionals and with spin–orbit coupling, and its ions at that structure, its Hartree–Fock orbitals and its dipole in small fields, in PySCF, 3 runs (1 to 3 atoms): 36 to 516 s each on 4 vCPUs (AMD EPYC).", "CCSD(T) in a quadruple-zeta basis, in PySCF, 6 runs (1 atoms): 5 to 45 s each on 4 vCPUs (AMD EPYC).", "ωB97X-D3(BJ) relaxations of a cation, with its vibrations, and its single points in four functionals and with spin–orbit coupling, in PySCF, 3 runs (1 to 3 atoms): 7 to 681 s each on 4 vCPUs (AMD EPYC, Intel Xeon).", "ωB97X-D3(BJ) relaxations of an anion, with its vibrations, and its single points in four functionals and with spin–orbit coupling, in PySCF, 3 runs (1 to 3 atoms): 10 to 1,058 s each on 4 vCPUs (AMD EPYC, Intel Xeon)."]}